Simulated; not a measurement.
{"formula": "Zn2SnSiAs4", "space_group": "I-4", "property": "point defect", "of": {"defect": "interstitial H"}, "method": {"name": "r²SCAN supercell at one k-point, searched from several starting structures in PBEsol, corrected for its size, and set against HSE06's band edges", "program": "VASP 6.6.1, with our DFT code for the band edges and the permittivity, and pydefect 0.10.1 for the correction", "known_error": "Hydrogen's levels were 0.07 eV from measured ones on average in eight semiconductors; formation energies were 0.5 eV off for Schottky and Frenkel pairs, nearly all in halides, and a like calculation of neutral oxygen vacancies was 0.8 eV off."}, "notes": ["Charges from +1 to −1 were calculated, in a supercell of 48 atoms whose images lie 10.7 Å apart. There, at one mean-value k-point, away from Γ, VASP relaxed ten defect structures with PBEsol, and then, with r²SCAN, the best at each charge that the defect held. A relaxation stops, often at its first step in the second functional, once it is predicted to gain under 4 meV more in the first or 8 meV in the second, and that gain is counted. One that runs out of steps may have up to 50 meV left. The size correction (after Kumagai and Oba) uses a static permittivity of 14.0 to 14.2 by axis.", "H₂ is taken as no richer than at 1000 K and 1 bar, and all else is at 0 K.", "Only its likeliest places were calculated, so a lower one may have been missed. Only the nearest neighbours are listed, so longer bonds may be left out."], "structure": {"cell": {"a": 5.733, "c": 11.356}, "sites": [["Zn", "2a", 0, 0, 0], ["Zn", "2c", 0, 0.5, 0.25], ["Sn", "2b", 0, 0, 0.5], ["Si", "2d", 0, 0.5, 0.75], ["As", "8g", 0.2297, 0.2454, 0.8672]], "relaxed_in": "r²SCAN", "starting_structure": "a calculated one from the Open Quantum Materials Database"}, "values": {"host_band_gap_eV": 1.36, "stable_charges": [1, -1], "transition_levels": [{"charges": "+1/-1", "above_valence_band_eV": 0.8, "below_conduction_band_eV": 0.57}], "formation_energy_with_fermi_level_at_valence_band_top_eV": {"+1": 1.05, "-1": 2.64}, "formation_energy_with_fermi_level_in_mid_gap_eV": 1.73, "growth_for_these_energies": {"favours_the_defect": "most", "chemical_potentials_from_elements_at_0_K_eV": {"H": -0.71}, "in_equilibrium_with": ["H₂ gas at 1000 K and 1 bar"]}}, "ground_state": {"method": "r²SCAN", "program": "our DFT code", "energy_above_hull_meV_per_atom": 7, "magnetic_order": "none"}, "notes_on_the_results": {"notes": ["Aligned by the mean electrostatic potential, HSE06's valence-band top lies 0.20 eV below r²SCAN's, and its conduction-band bottom 0.19 eV above r²SCAN's, whose gap is 0.97 eV with the supercell's settings. These values leave out spin–orbit coupling, which narrows the ground state's gap by 0.10 eV. Unless it is said below, a deep level stays put while those edges move, so its depth changes by that edge's shift.", "The level (+1/−1) takes more than one electron at once (negative U), and there the charge 0 lies 0.56 eV higher by a hydrogen-like estimate.", "At a charge of +1, it has 1 As at 1.54 Å. At a charge of −1, it has 1 Si at 1.52 Å.", "The remaining notes are on the crystal's structure and ground state.", "At its size, the gap in r²SCAN is typically 20 to 40% too narrow, by our tests, and can be under half the real one."]}, "run_times": {"this_property": ["Our DFT code, r²SCAN single point (8 atoms, 4×4×4 k-mesh): 9 s on 4 vCPUs (AMD EPYC).", "Our DFT code, HSE06 single point with band energies (8 atoms, 75 k-points, bands at 3 k-points): 60 s on 16 vCPUs (AMD EPYC).", "Our DFT code, r²SCAN single point with band energies (8 atoms, 5×5×5 k-mesh, bands at 4 k-points): 12 s on 4 vCPUs (AMD EPYC).", "Our DFT code, r²SCAN DFPT Γ-point phonons, permittivity and Born charges with their ground state (8 atoms, 128 k-points, further k-points of its own for the field's response): 63 s on 16 vCPUs (AMD EPYC).", "pydefect, finite-size charge corrections, 10 runs: 2 to 3 s each on 4 vCPUs (AMD EPYC), summing to 21 s.", "Its runs, timed or not, include those on the perfect crystal, and any on an element, but not those behind its hull of competing phases."]}}